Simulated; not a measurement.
{"formula": "Rb2Zn2AsP", "space_group": "P-6m2", "property": "point defect", "of": {"defect": "Ba on Rb's site"}, "method": {"name": "HSE06 supercell at one k-point, with the atoms held where r²SCAN+rVV10 left them after a search in PBEsol, and corrected for its size", "program": "VASP 6.6.1, with our DFT code for the band gap and the permittivities, and pydefect 0.10.1 for the correction"}, "notes": ["Charges from +1 to −3 were calculated, in a supercell of 54 atoms whose images lie 10.8 Å apart. There, at one mean-value k-point, away from Γ, VASP relaxed 18 defect structures with PBEsol, and then, with r²SCAN+rVV10, the best at each charge that the defect held. A relaxation stops, often at its first step in the second functional, once it is predicted to gain under 4 meV more in the first or 8 meV in the second, and that gain is counted. One that runs out of steps may have up to 50 meV left. The size correction (after Kumagai and Oba) uses a static permittivity of 6.7 to 13.0 by axis.", "Only the nearest neighbours are listed, so longer bonds may be left out.", "A shallow level's depth isn't the hybrid's own, since the model takes its mass and permittivity from the study in r²SCAN."], "caution": "Some of these results are doubtful; see the notes after them.", "structure": {"cell": {"a": 4.144, "c": 10.777}, "sites": [["Rb", "2g", 0, 0, 0.2472], ["Zn", "1c", "1/3", "2/3", 0], ["Zn", "1f", "2/3", "1/3", 0.5], ["As", "1d", "1/3", "2/3", 0.5], ["P", "1e", "2/3", "1/3", 0]], "relaxed_in": "r²SCAN+rVV10", "starting_structure": "a calculated one from the Open Quantum Materials Database"}, "values": {"host_band_gap_eV": 1.18, "stable_charges": [1, 0], "transition_levels": [{"charges": "+1/0", "above_valence_band_eV": 1.16, "below_conduction_band_eV": 0.02, "kind": "shallow donor"}]}, "ground_state": {"method": "r²SCAN+rVV10", "program": "our DFT code", "energy_above_hull_meV_per_atom": 7, "magnetic_order": "none"}, "notes_on_the_results": {"notes": ["VASP then ran HSE06 on three of the defect's structures and on the perfect cell, with the atoms held. Those are the states that were stable in r²SCAN or might become so, and the hybrid hasn't tested any other charge. The valence-band top is the perfect cell's highest level, moved by r²SCAN's step from its k-point to the true top, and the gap of 1.2 eV is HSE06's by our DFT code.", "As the Fermi level rises through the gap, the defect's charge goes from +1 to 0. (+1/0) is shallow: no deeper state of its electron was found, and a hydrogen-like model with a calculated band mass of 0.16 free-electron masses binds it by roughly 0.02 eV. No negative state was found to be stable in the gap (though the crossing (+1/−1) lies only 0.31 eV inside the conduction band).", "Counting from the valence-band top, the study from r²SCAN+rVV10's energies, in the same gap, has (+1/0) shallow, about 0.02 eV from the conduction-band bottom by a hydrogen-like model.", "At a charge of +1, it has 3 P at 3.44 Å, 3 As at 3.49 Å, 6 Zn at 3.54 to 3.61 Å and 6 Rb at 4.24 Å, where Rb had 6 Zn at 3.58 to 3.63 Å, 3 P at 3.58 Å, 3 As at 3.63 Å and 6 Rb at 4.14 Å.", "At a charge of −1 the extra electrons spread widely from each of the search's usual starting structures that settled in PBEsol, whose conduction band lies too low. So four distorted starting structures were relaxed again at a k-point where that band lies 0.20 eV higher. None gave a settled structure with those electrons localised in the gap. A DX centre isn't ruled out.", "The remaining notes are on the crystal's structure and ground state.", "At its size, the gap in r²SCAN+rVV10 is typically 20 to 40% too narrow, by our tests, and can be under half the real one."], "on_the_method": {"known_error": "Twenty donors' levels were 0.13 eV from measured ones on average, but the eight deeper than 0.1 eV were 0.3 off and the worst 1.2."}}, "run_times": {"this_property": ["Our DFT code, r²SCAN single point, 2 runs (6 atoms): 12 s (324 k-points) and 13 s (108 k-points) on 4 vCPUs (Intel Xeon).", "Our DFT code, r²SCAN single point with band energies, 3 runs (6 atoms): from 11 s (192 k-points, bands at 3 k-points) to 33 s (192 k-points, bands at 87 k-points) on 4 vCPUs (Intel Xeon), summing to 56 s.", "Our DFT code, HSE06 single point with band energies (6 atoms, 147 k-points, bands at 1 k-point): 38 s on 16 vCPUs (Intel Xeon).", "Our DFT code, r²SCAN DFPT Γ-point phonons, permittivity and Born charges with their ground state (6 atoms, 192 k-points, 3,200-point k-mesh for the density and further k-points of its own for the field's response): 1.7 min on 16 vCPUs (Intel Xeon).", "pydefect, finite-size charge corrections, 22 runs: 2 to 3 s each on 4 vCPUs, summing to 47 s.", "Its runs, timed or not, include those on the perfect crystal, and the semilocal search for the defect's structures."]}}